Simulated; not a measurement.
{"formula": "Zr5Zn4Si4", "space_group": "I4/m", "property": "plasma frequency and Fermi velocity", "method": {"name": "r²SCAN", "program": "The DFT code and BoltzTraP2 26.3.1", "known_error": "In our tests on 28 metals, its plasma frequencies missed the measured ones by 13% in the median and were mostly too high, most of all in the magnets Fe and FeSn, at 1.7 and 2.6 times the measured."}, "notes": ["BoltzTraP2 interpolated the bands from 1076 irreducible k-points. The sums over the Fermi surface are at 300 K, without spin–orbit coupling. The plasma frequency is Drude's, unscreened. All electrons are taken to have one mean free path λ, which isn't calculated. Correlations that make electrons heavier are left out."], "values": {"plasma_frequency_eV": 2.7, "rms_fermi_velocity_1e5_m_per_s": 3.79, "resistivity_times_mean_free_path_1e-16_ohm_m2": 27.4, "lowest_plasma_frequency_eV": 2.52, "highest_plasma_frequency_eV": 3.03, "resistivity_times_mean_free_path_along_best_axis_1e-16_ohm_m2": 22.0, "resistivity_times_mean_free_path_along_worst_axis_1e-16_ohm_m2": 31.2}, "structure": {"cell": {"a": 10.776, "c": 3.799}, "sites": [["Zr", "2a", 0, 0, 0], ["Zr", "8h", 0.2988, 0.3708, 0], ["Zn", "8h", 0.1042, 0.5855, 0], ["Si", "8h", 0.0595, 0.2452, 0]], "relaxed_in": "r²SCAN", "starting_structure": "a calculated one from the Alexandria database"}, "ground_state": {"method": "r²SCAN", "program": "dft", "energy_above_hull_meV_per_atom": 82, "magnetic_order": "none"}, "notes_on_the_results": {"notes": ["The plasma frequency is 2.52 eV in the ab plane and 3.03 along c, with a root mean square of 2.70. On their own k-mesh, these sums have 0.33 states per eV and atom at the Fermi level.", "The resistivity times λ is 31.2 × 10⁻¹⁶ Ω m² in the ab plane and 22.0 along c, with a harmonic mean of 27.4."]}, "run_times": {"this_property": ["r²SCAN single point with band energies, 7 runs (13 atoms, 192 k-points): from 7 s (bands at 53 k-points) to 34 s (bands at 1,076 k-points) on 16 vCPUs (AMD EPYC), summing to 2.0 min.", "BoltzTraP2, band interpolation and Boltzmann transport, 4 runs (13 atoms, 7 bands): from 2 s (53 irreducible k-points) to 6 s (1,076 irreducible k-points) on 4 vCPUs (Intel Xeon), summing to 13 s.", "Together these used 33 vCPU-minutes."]}}